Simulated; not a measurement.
{"formula": "HfRuPtZn", "space_group": "F-43m", "property": "electron–phonon coupling and superconductivity", "method": {"name": "Harmonic phonons and their coupling to the electrons by linear response in PBEsol, with spin–orbit coupling, and then the isotropic Eliashberg equations, with an assumed μ* of 0.13, the conventional value (arXiv:cond-mat/9604124), which we take at the phonons' root mean square energy", "program": "dft", "known_error": "In our tests on 11 heavy superconductors it gave 0.4 to 3.4 times the measured transition temperatures, and typically 0.8 times."}, "notes": ["The mesh of phonons stands for a supercell 13 Å wide. The electrons' smearing of 0.4 eV, with which the phonons were calculated, can hide a weak charge-density wave. For the sums over the Fermi surface, the phonons and their coupling were interpolated onto a much denser mesh.", "A transition temperature of zero means that none was found down to 0.1 K.", "It's in PBEsol since we don't run r²SCAN's linear response with spin–orbit coupling."], "caution": "Some of these results are doubtful; see the notes after them.", "structure": {"cell": {"a": 6.282}, "sites": [["Hf", "4a", 0, 0, 0], ["Ru", "4c", 0.25, 0.25, 0.25], ["Pt", "4d", 0.75, 0.75, 0.75], ["Zn", "4b", 0.5, 0.5, 0.5]], "relaxed_in": "r²SCAN", "starting_structure": "a calculated one from the Open Quantum Materials Database"}, "values": {"electron_phonon_coupling_lambda": 0.06, "lambda_by_the_element_that_moves": {"Hf": 0.02, "Ru": 0.01, "Pt": 0.02, "Zn": 0.01}, "three_lowest_branches_share_of_lambda_percent": 51, "most_strongly_coupled_share_of_the_zone_that_gives_half_of_lambda_percent": 23, "superconducting_temperature_K": 0.0, "superconducting_temperature_at_other_mu_star_K": {"0.10": 0, "0.16": 0}, "superconducting_temperature_anisotropic_K": 0.0, "sommerfeld_coefficient_with_phonon_enhancement_mJ_per_K2_per_mol_of_formula_units": 0.92, "states_of_both_spins_at_fermi_level_per_eV_per_atom": 0.09, "plasma_energy_eV": 2.4, "root_mean_square_fermi_speed_1e6_m_per_s": 0.62, "coupling_weighted_logarithmic_mean_phonon_energy_meV": 13, "coupling_weighted_root_mean_square_phonon_energy_meV": 16, "lambda_times_mean_square_phonon_energy_meV2": 16, "phonon_energy_below_which_half_of_lambda_lies_meV": 14, "highest_phonon_energy_meV": 27}, "ground_state": {"method": "r²SCAN", "program": "dft", "energy_above_hull_meV_per_atom": 0, "magnetic_order": "none"}, "notes_on_the_results": {"notes": ["The values aren't for the structure given, but for the one to which it relaxes again in PBEsol without spin–orbit coupling, where its volume is 1.5% smaller.", "With an eighth of the points on the mesh for the Fermi surface, λ comes out 3% lower. The full mesh's density of states is within 3% of the converged one. The phonons' own mesh wasn't refined. The phonons were calculated directly at none of the wavevectors that would double the primitive cell, so an instability there could be missed."]}, "run_times": {"this_property": ["PBEsol single point (4 atoms, 5×5×5 k-mesh): 5 s on 4 vCPUs (Intel Xeon).", "PBEsol relaxation, 2 runs (4 atoms): 9 s (9×9×9 k-mesh, 5 steps) and 20 s (15×15×15 k-mesh, 4 steps) on 4 vCPUs (Intel Xeon).", "PBEsol+SOC DFPT electron–phonon coupling with its ground state, Boltzmann resistivity and Eliashberg equations (4 atoms, 9×9×9 k-mesh, 3×3×3 q-mesh, 22×22×22 fine k- and q-mesh): 32 min on 60 vCPUs (Intel Xeon).", "Together these used 32 vCPU-hours."]}}